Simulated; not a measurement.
{"series": "Capture at the levels of C_O–Mg_Ga in β-Ga₂O₃", "what_changes": "the charge", "about": "These values are gathered from the members' own records, and the series may have further members that aren't given here. A pair of members is compared in the methods that have both. The methods disagree on it if two put it in opposite orders, each by more than any stated margin, and it's otherwise too close to tell if one is within that margin. Signs are counted likewise. A percentage is null where the mean size is within the margin. Agreement between methods doesn't show that they're right.", "quantities": [{"quantity": "the level above the valence band, in eV", "methods_and_checks": ["DFT, in supercells of 120 to 224 sites, with the screened hybrid HSE06, r²SCAN with 1/ε∞ of exact exchange (DD-r²SCAN), the middle-range hybrid HISS and plain r²SCAN. Each has its own band edges and its own curves, along the line between the two charges' minima. A small v is a vacancy. HSE06's levels passed their lab check, missing 55 measured ones, mostly in Si, Ge and GaN, by 0.13 eV on average (10% of the gap), while HISS's and r²SCAN's failed it. HSE06's differences within a host missed by 0.14 eV, nearly their own mean size, its only three in oxides were about 0.4 eV too shallow, and no gate oxide or silicon nitride was checked."], "members": [{"member": "(+3/+2)", "note": "It lies on site 1 of O's 3 kinds (3 Ga at a mean 1.91 Å in the crystal) and site 2 of Ga's 2 kinds (6 O at a mean 2.00 Å in the crystal). Its own record has further notes. In C_O–Mg_Ga(+3), C has left its site. In C_O–Mg_Ga(+2), C has left its site."}, {"member": "(+1/0)", "note": "It lies on site 1 of O's 3 kinds (3 Ga at a mean 1.91 Å in the crystal) and site 2 of Ga's 2 kinds (6 O at a mean 2.00 Å in the crystal).", "HSE06": 3.11, "DD-r²SCAN": 3.73, "HISS": 3.75, "r²SCAN": 2.14}, {"member": "(0/-1)", "note": "It lies on site 2 of Ga's 2 kinds (6 O at a mean 2.00 Å in the crystal) and site 3 of O's 3 kinds (3 Ga at a mean 1.87 Å in the crystal). Its own record has further notes.", "HSE06": 3.34, "DD-r²SCAN": 4.18, "HISS": 4.09, "r²SCAN": 2.5}]}, {"quantity": "the mean of the two charges' relaxation energies, in eV", "methods_and_checks": ["DFT, in supercells of 120 to 224 sites, with the screened hybrid HSE06, r²SCAN with 1/ε∞ of exact exchange (DD-r²SCAN), the middle-range hybrid HISS and plain r²SCAN. Each has its own band edges and its own curves, along the line between the two charges' minima. A small v is a vacancy. These missed their lab check: 20 in HSE06, mostly in GaN, were too large by 0.17 eV on average (53% of their mean), as an offset and not a factor, though changes within a host were good to 28%."], "members": [{"member": "(+3/+2)", "note": "It lies on site 1 of O's 3 kinds (3 Ga at a mean 1.91 Å in the crystal) and site 2 of Ga's 2 kinds (6 O at a mean 2.00 Å in the crystal). Its own record has further notes. In C_O–Mg_Ga(+3), C has left its site. In C_O–Mg_Ga(+2), C has left its site. HSE06's and r²SCAN's rest on an extended curve."}, {"member": "(+1/0)", "note": "It lies on site 1 of O's 3 kinds (3 Ga at a mean 1.91 Å in the crystal) and site 2 of Ga's 2 kinds (6 O at a mean 2.00 Å in the crystal).", "HSE06": 1.37, "DD-r²SCAN": 1.45, "HISS": 1.48, "r²SCAN": 1.28}, {"member": "(0/-1)", "note": "It lies on site 2 of Ga's 2 kinds (6 O at a mean 2.00 Å in the crystal) and site 3 of O's 3 kinds (3 Ga at a mean 1.87 Å in the crystal). Its own record has further notes.", "HSE06": 1.3, "DD-r²SCAN": 1.39, "HISS": 1.4, "r²SCAN": 1.25}]}, {"quantity": "the classical barrier to capturing an electron, in eV, where the level is in the gap and the curves give one under 2.5", "methods_and_checks": ["DFT, in supercells of 120 to 224 sites, with the screened hybrid HSE06, r²SCAN with 1/ε∞ of exact exchange (DD-r²SCAN), the middle-range hybrid HISS and plain r²SCAN. Each has its own band edges and its own curves, along the line between the two charges' minima. A small v is a vacancy. These missed their lab check: half of 16 in HSE06 were 0.12 to 2.3 eV where the measured activation energy is under 0.09, so a high one doesn't show that the real capture is slow."], "members": [{"member": "(+3/+2)", "note": "It lies on site 1 of O's 3 kinds (3 Ga at a mean 1.91 Å in the crystal) and site 2 of Ga's 2 kinds (6 O at a mean 2.00 Å in the crystal). Its own record has further notes. In C_O–Mg_Ga(+3), C has left its site. In C_O–Mg_Ga(+2), C has left its site. HSE06's and r²SCAN's rest on an extended curve.", "HSE06": 0.0}, {"member": "(+1/0)", "note": "It lies on site 1 of O's 3 kinds (3 Ga at a mean 1.91 Å in the crystal) and site 2 of Ga's 2 kinds (6 O at a mean 2.00 Å in the crystal).", "HSE06": 0.01, "DD-r²SCAN": 0.03, "HISS": 0.01, "r²SCAN": 0.03}, {"member": "(0/-1)", "note": "It lies on site 2 of Ga's 2 kinds (6 O at a mean 2.00 Å in the crystal) and site 3 of O's 3 kinds (3 Ga at a mean 1.87 Å in the crystal). Its own record has further notes.", "HSE06": 0.04, "DD-r²SCAN": 0.0, "HISS": 0.0}]}, {"quantity": "the classical barrier to capturing a hole, in eV, where the level is in the gap and the curves give one under 2.5", "methods_and_checks": ["DFT, in supercells of 120 to 224 sites, with the screened hybrid HSE06, r²SCAN with 1/ε∞ of exact exchange (DD-r²SCAN), the middle-range hybrid HISS and plain r²SCAN. Each has its own band edges and its own curves, along the line between the two charges' minima. A small v is a vacancy. These missed their lab check: half of 16 in HSE06 were 0.12 to 2.3 eV where the measured activation energy is under 0.09, so a high one doesn't show that the real capture is slow."], "members": [{"member": "(+3/+2)", "note": "It lies on site 1 of O's 3 kinds (3 Ga at a mean 1.91 Å in the crystal) and site 2 of Ga's 2 kinds (6 O at a mean 2.00 Å in the crystal). Its own record has further notes. In C_O–Mg_Ga(+3), C has left its site. In C_O–Mg_Ga(+2), C has left its site.", "r²SCAN": 0.0}, {"member": "(+1/0)", "note": "It lies on site 1 of O's 3 kinds (3 Ga at a mean 1.91 Å in the crystal) and site 2 of Ga's 2 kinds (6 O at a mean 2.00 Å in the crystal)."}, {"member": "(0/-1)", "note": "It lies on site 2 of Ga's 2 kinds (6 O at a mean 2.00 Å in the crystal) and site 3 of O's 3 kinds (3 Ga at a mean 1.87 Å in the crystal). Its own record has further notes. r²SCAN's rests on an extended curve."}]}]}